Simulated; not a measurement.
{"formula": "Sr5Se7", "space_group": "P-1", "property": "dielectric response", "method": {"name": "r²SCAN perturbation theory for the field, and r²SCAN+rVV10 finite displacements for the vibrations, at 0 K", "program": "dft", "known_error": "In our tests against measurements, in r²SCAN, electronic permittivities of main-group and closed-shell compounds were typically 4% too high (65 crystals), and static ones under 20 were 4% off (85, mostly measured at room temperature)."}, "notes": ["The indices and the reflectance, at normal incidence, hold well below the gap and above the vibrations, and the polarisability is by Clausius and Mossotti's relation. A single permittivity is a mean over directions, and the single index and the reflectance follow from the mean electronic permittivity. The principal indices are listed lowest first, and the birefringence is their spread.", "Tensors have x along a and y in the plane of a and b, and a Born tensor is that of the atom at its site's listed position, with a row for each direction of the field. An element's sites are numbered in the structure's order.", "The listed frequencies are harmonic, at Γ and transverse, with each degenerate set given once. Stability away from Γ wasn't calculated.", "The remaining notes are on the crystal's structure and ground state.", "The gap in r²SCAN+rVV10 is typically 20 to 30% too narrow, by our tests."], "values": {"static_permittivity": 11.8, "electronic_permittivity": 5.2, "ionic_permittivity": 6.64, "refractive_index": 2.28, "principal_refractive_indices": [2.121, 2.129, 2.563], "birefringence": 0.441, "reflectance_below_the_gap": 0.152, "electronic_polarisability_Å3_per_formula_unit": 52.5, "static_permittivity_tensor": [[10.4, 0.9, -1.4], [0.9, 10.0, -2.4], [-1.4, -2.4, 15.1]], "electronic_permittivity_tensor": [[4.76, -0.21, 0.61], [-0.21, 4.74, -0.61], [0.61, -0.61, 6.11]], "born_charges_e": [{"site": "Sr1", "mean": 2.54, "tensor": [[2.42, 0.22, 0.13], [-0.17, 2.55, -0.12], [0.11, 0.76, 2.66]]}, {"site": "Sr2", "mean": 2.34, "tensor": [[2.34, -0.02, -0.11], [-0.07, 2.46, 0.2], [0.03, 0.23, 2.2]]}, {"site": "Sr3", "mean": 2.37, "tensor": [[2.4, -0.15, -0.02], [0.05, 2.47, 0.14], [0.03, -0.42, 2.24]]}, {"site": "Se1", "mean": -2.32, "tensor": [[-2.36, 0.02, -0.03], [0.05, -2.28, 0.2], [-0.02, 0.17, -2.34]]}, {"site": "Se2", "mean": -2.46, "tensor": [[-2.1, 0.13, -0.18], [0.03, -2.45, 0.14], [-0.12, 0.23, -2.84]]}, {"site": "Se3", "mean": -1.43, "tensor": [[-1.54, 0.02, -0.37], [0.11, -1.2, -0.26], [-0.46, -0.23, -1.54]]}, {"site": "Se4", "mean": -0.92, "tensor": [[-1.13, -0.1, 0.63], [-0.05, -1.42, -0.26], [0.47, -0.27, -0.22]]}], "infrared_active_frequencies_cm-1": [24, 44, 57, 73, 85, 91, 94, 103, 109, 117, 130, 142, 147, 158, 162, 167, 171, 255], "permittivity_that_each_adds": [1.55, 0.09, 0.49, 0.16, 0.14, 0.01, 0.04, 0.71, 0.64, 0.27, 0.14, 0.56, 0.57, 0.16, 0.43, 0.46, 0.19, 0.02], "other_optical_frequencies_cm-1": [58, 64, 70, 77, 89, 109, 113, 117, 124, 138, 141, 157, 162, 166, 250], "highest_polar_longitudinal_frequency_cm-1": 257}, "structure": {"cell": {"a": 4.536, "b": 8.583, "c": 10.202, "alpha": 84.48, "beta": 76.47, "gamma": 77.69}, "sites": [["Sr", "1a", 0, 0, 0], ["Sr", "2i", 0.0318, 0.2476, 0.5854], ["Sr", "2i", 0.3081, 0.5711, 0.8193], ["Se", "1h", 0.5, 0.5, 0.5], ["Se", "2i", 0.1223, 0.6612, 0.125], ["Se", "2i", 0.3299, 0.1635, 0.1624], ["Se", "2i", 0.3999, 0.0128, 0.3681]], "relaxed_in": "r²SCAN+rVV10", "starting_structure": "a calculated one from the Alexandria database"}, "ground_state": {"method": "r²SCAN+rVV10", "program": "dft", "energy_above_hull_meV_per_atom": 121, "magnetic_order": "none"}, "notes_on_the_results": {"notes": ["Of the 6.64 that the ions add to the mean permittivity, 1.55 comes from the vibration at 24 cm⁻¹ (kinetic energy 53% Se and 47% Sr), 0.71 from that at 103 cm⁻¹ (57% Se and 43% Sr) and 0.64 from that at 109 cm⁻¹ (75% Se and 25% Sr). The polar vibrations' mean frequency, weighted by what each adds and taken over inverse squares, is 45 cm⁻¹.", "The lowest optical vibration's kinetic energy is 53% Se and 47% Sr, and the highest one's 100% Se.", "The structure's symmetry forbids piezoelectricity."]}, "run_times": {"this_property": ["r²SCAN+rVV10 finite-difference Γ-point phonons with their ground state (12 atoms, 48 k-points): 3.1 min on 16 vCPUs (Intel Xeon).", "r²SCAN DFPT permittivity and Born charges with their ground state (12 atoms, 48 k-points, further k-points of its own for the field's response): 2.3 min on 16 vCPUs (Intel Xeon).", "Together these used 87 vCPU-minutes."]}}